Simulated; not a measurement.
{"film": "amorphous In–Ga–Zn oxide (In:Ga:Zn = 2:3:1)", "defect": "one H in an oxygen vacancy", "series": "Single H atoms in oxygen vacancies in amorphous In–Ga–Zn oxide (In:Ga:Zn = 2:3:1), from site to site", "method": "Plane-wave PAW DFT in our DFT code, at the one k-point (¼, ¼, ¼) and at the film's own fixed lattice. r²SCAN found the structures, with the middle of a smooth cutoff at 330 eV in the searches and then at 540 eV. HSE06, DD-PBE0 and HISS are single points at those structures, at 510 eV. DD-PBE0 has 1/ε∞ = 0.282 of exact exchange, by the film's calculated ε∞, and HISS is a double range-separated hybrid. An even number of electrons was relaxed without spin, and then tested for a lower magnetic state in r²SCAN, but in the hybrids only at saddles with a narrow gap. \"HSE06, relaxed\" is no single point, but has each structure converged again in HSE06. At each charge DFT relaxed starting structures about the site, and for a full shell that stayed there a learned potential proposed more. The lowest form at the site was taken, which needn't be the lowest in the cell. Where hops were searched, it then settled, step by step, into any lower minimum that it reaches with its electrons kept, either over less than 0.2 eV or, if that minimum is no hop away, by a way no higher than its lowest hop. Values are for the settled form unless they say otherwise. Only forms with the H on metal were searched, and a hydroxyl beside trapped electrons may lie lower. Further electrons count as the defect's if a metal within 4.2 Å of the H has a good share of them, so their trap may be a new bond beside it. Some starts at −1 moved metals or an O by 1 to 3 Å to make room for one, and how fast such a form arises is unknown. The learned potential followed up only the first round of those starts, and only where that gave a new or lower form. A formation energy has the Fermi level at the conduction edge, counts O from ½O₂ and H from ½H₂ at rest, and has Kumagai and Oba's correction for a charge's images. A level (q/q′) is the Fermi level at which those charges tie. Levels are counted from the same method's conduction edge in the perfect cell, with its atoms at rest, so a negative one is in the gap and a positive one in the band. That edge is at Γ, from a 2×2×2 mesh. Electrons that spread over more than a quarter of the atoms are the band's, and give no value. Atoms' shares and charges, lengths and harmonic wavenumbers are r²SCAN's. A free energy adds the ideal gas and three modes for each atom that comes or goes, and no other change in the film's vibrations or edges. To see whether the glass itself had relaxed, each full shell's form was undone, with any missing O put back in the best of up to 25 holes. A form one hop away wasn't, and may include such a gain. It's the end of one of the lowest few hops, and others may end lower. In, Ga and Zn count as bonded to O within 2.65, 2.35 and 2.5 Å, and to H within 2.45, 2.2 and 2.25. A bond to O is broken or made if it passes that by 0.15 Å on both sides. Coordinates are in Å from the O, the vacant site, the H or the middle of two H.", "film's_making": "The film is modelled by 8 cubic, periodic and stoichiometric cells of 174 atoms, with no surface and no hydrogen of their own. A learned potential cooled each from a melt, at 10 K/ps from 1,900 to 700 K, at no pressure. r²SCAN relaxed the cells to zero pressure, though a cube keeps a shear stress of about 1 GPa, and aged them: it put a vacancy (neutral, and +2) or a proton at each O, or a hydride beside each metal atom, relaxed, undid that and relaxed again, and kept any form that was over 0.04 eV lower with no O–O or metal–metal bond. A wider search can still find lower ones. A sputtered or ALD film isn't made so, and its structure may differ.", "known_errors": "At 34 sites r²SCAN's search was repeated with twice the effort and another seed. Of their 60 forms, 49 kept their energy within 0.05 eV. Seven came out lower, by up to 0.4 eV (about 30% of r²SCAN's gap), and four higher, by up to 0.75. Forms in five compositions were relaxed again in cells eight times as large, in r²SCAN at the lower cutoff and with no new search. Some bare vacancies then gave their electrons to the band, and fell by 0.4 to 1.5 eV (30% of r²SCAN's gap or more), so the small cell can hold forms that a film wouldn't. They were all three neutral ones whose filled level lay within 0.3 eV of the conduction edge, three of 13 from there to 0.7, and seven of nine at +1 within 0.6, but none of 13 deeper forms. With electrons kept at the defect, 39 levels moved by 0.05 eV (root mean square; 4% of that gap), and 81 formation energies by 0.06, but 20 others, in which more than five atoms move over 0.5 Å, by 0.18 (15%). At the same structures, 16 r²SCAN levels differed in VASP by 0.04 eV, and 40 formation energies by 0.07 (root mean squares; 3 and 5% of the gap). From each method's conduction edge, 29 levels lay on average 0.57 eV higher in r²SCAN than in the RPA with G₀W₀'s edge, and 0.40 higher in HSE06 (19 and 14% of G₀W₀'s gap). DD-PBE0's and HISS's differed from the RPA's by 2 and 5% of it (root mean squares), though their gaps are 17% wider. Those tests were made before starts that rearrange the film were added at −1. With about twice the starts, that form's energy then stayed within 0.05 eV at 11 of 16 sites, fell at two, by up to 0.7 eV (about half of r²SCAN's gap), and rose at three, by up to 0.5. In cells eight times as large, 20 forms with two electrons trapped beside one H were relaxed again too. Five of the nine whose filled level lay over r²SCAN's conduction edge or within 0.3 eV of it gave them to the band, but none of 11 deeper ones. With their electrons kept, their levels moved by 0.05 eV (root mean square; 3% of r²SCAN's gap). ", "lab_check": "We found no measured thermodynamic level or formation energy of this defect in an amorphous film, so those and their trends with composition are unchecked. In crystalline ZnO, r²SCAN makes H on an O site a shallow donor, as is observed. Five of hydrogen's harmonic wavenumbers in crystalline ZnO and In₂O₃ were 5.3% from measured ones in r²SCAN (root mean square, with the stretches' anharmonicity taken out), which just misses our bar of 5%. This defect's two were 8% low and 5% high. HSE06's gap of amorphous InGaZnO₄ is 21% under measured ones, and DD-PBE0's and HISS's are 8 to 9% over.", "cell": {"atoms": "In24 Ga36 Zn12 O102", "side_Å": 12.95, "film's_density_g/cm³": 5.81}, "site": "cell 5, site 133 (In2GaZn), an O that was chosen at random, apart from its cell's others", "that_O_in_the_perfect_film": {"its_metals_(and_how_many_O_each_has)": "Ga at 1.89 Å (4 O), Zn at 2.11 Å (5 O), In at 2.19 Å (6 O), In at 2.43 Å (5 O)", "Bader_charge_e": -1.29, "electron's_potential_energy_over_the_mean_at_O_eV": 0.68, "atoms_within_3.5_Å_xyz": "O 0.00 0.00 0.00; Ga 1.60 -0.13 -1.01; Zn -0.06 1.58 1.40; In 0.70 -1.56 1.36; In -2.42 0.11 -0.13; O 1.06 0.34 2.48; O 2.61 -0.67 0.49; O -2.10 -1.56 1.00; O -2.02 -0.46 -2.06; O -2.01 2.08 0.45; O 0.15 -3.07 -0.08; O 0.42 3.09 0.32; O 1.99 1.11 -2.26; O 2.01 -1.61 -2.10; Ga 2.88 0.67 1.85; O -0.76 2.52 -2.30"}, "cell's_gap_eV": {"r²SCAN": 1.56, "HSE06": 2.67, "DD-PBE0": 3.69, "HISS": 3.62, "HSE06, relaxed": 2.74}, "calculated_static_permittivity_in_the_correction": 12.9, "charges": [{"charge": "+1", "starting_structures": "28", "hydrogen_is": "H on metal", "hydrogen": [{"nearest_O_Å": 2.61, "its_metals": "Ga at 1.61 Å (3 O), In at 2.42 Å (5 O)", "Bader_charge_e": -0.44}], "from_the_chosen_site_Å": 0.56, "film's_change": {"furthest_move": "In by 0.45 Å", "bonds_made": "1 In–O"}, "atoms_within_3.5_Å_xyz": "H 0.00 0.00 0.00; Ga 1.48 -0.07 -0.62; In 0.48 -1.49 1.85; O 2.35 -0.60 0.98; O -2.37 -0.31 -1.40; Zn -0.42 1.83 2.04; O -0.11 -2.84 0.35; O 1.88 1.28 -1.77; O 0.66 0.43 2.81; O -2.16 -1.30 1.49; O 1.93 -1.56 -1.65; In -3.12 0.24 0.48; O -2.22 2.09 0.99; O 0.10 3.17 0.79; O -1.01 2.60 -1.79", "H's_wavenumbers_cm⁻¹": [1720, 754, 616], "formation_energy_eV": {"r²SCAN": 2.39, "HSE06": 2.48, "DD-PBE0": 2.94, "HISS": 3.14, "HSE06, relaxed": 2.5}, "of_which_the_images'_correction_in_r²SCAN_eV": 0.09, "to_add_for_a_free_energy_eV": {"for its O, against 0.2 bar of O₂": {"100 °C": -0.39}, "for its H, against 0.05 bar of H₂": {"100 °C": 0.31, "250 °C": 0.42}, "note": "Those two gases can't be in equilibrium together. In H₂, water sets a far lower potential for O, which wasn't calculated."}}, {"charge": "0", "starting_structures": "12, of which 8 gave electrons to the conduction band", "hydrogen_is": "H on metal", "hydrogen": [{"nearest_O_Å": 2.433, "its_metals": "Zn at 1.72 Å (4 O), In at 1.93 Å (3 O)", "Bader_charge_e": -0.44}], "trapped_electrons": {"of_the_highest_filled_level": "Ga with 3 O has 28% (and gains 0.48 e), In with 3 O has 12% (and gains 0.31 e)", "closest_of_those_metals": "Ga–In at 2.86 Å, against 2.91 in the perfect film"}, "from_the_chosen_site_Å": 1.29, "film's_change": {"furthest_move": "O by 0.82 Å", "move_over_0.5_Å": "3 O and 1 Ga", "bonds_broken": "1 In–O, 1 Ga–O and 1 Zn–O", "bonds_made": "1 In–O and 1 Zn–O"}, "trapped_electrons'_Kohn–Sham_level_eV": {"r²SCAN": -0.16, "HSE06": -0.76, "DD-PBE0": -1.68, "HISS": -1.41, "HSE06, relaxed": -0.84}, "formation_energy_eV": {"r²SCAN": 4.52, "HSE06": 4.37, "DD-PBE0": 4.4, "HISS": 4.57, "HSE06, relaxed": 4.37}}, {"charge": "−1", "starting_structures": "115, of which 69 gave electrons to the conduction band, 14 were passed over, as undoing such a form left the glass itself lower and 4 went to another place or bonding", "hydrogen_is": "H on metal", "hydrogen": [{"nearest_O_Å": 2.458, "its_metals": "Zn at 1.74 Å (4 O), In at 2.01 Å (5 O)", "Bader_charge_e": -0.48}], "trapped_electrons": {"of_the_highest_filled_level": "In with 3 O has 24% (and gains 0.81 e), Ga with 3 O has 14% (and gains 0.43 e)", "closest_of_those_metals": "In–Ga at 2.60 Å, against 3.50 in the perfect film"}, "from_the_chosen_site_Å": 0.91, "film's_change": {"furthest_move": "O by 1.62 Å", "move_over_0.5_Å": "1 O, 1 In, 1 Ga and 1 Zn", "bonds_broken": "2 In–O and 1 Ga–O", "bonds_made": "1 In–O and 1 Zn–O"}, "atoms_within_3.5_Å_xyz": "H 0.00 0.00 0.00; Zn 0.27 1.55 0.74; In 1.21 -1.40 0.78; O 1.60 0.47 1.80; In -2.39 0.23 -0.75; O -2.07 -1.54 0.19; O -1.62 2.15 -0.34; O 0.43 -2.86 -0.53; O 2.99 -0.55 -0.22; O -1.59 -0.39 -2.61; O 0.88 3.03 -0.34; O -1.98 -0.09 2.70; Ga 2.71 -0.34 -2.04; Ga -2.13 -1.83 1.99; O -0.44 2.55 2.34", "H's_wavenumbers_cm⁻¹": [1238, 1067, 564], "trapped_electrons'_Kohn–Sham_level_eV": {"r²SCAN": -0.49, "HSE06": -1.14, "DD-PBE0": -2.05, "HISS": -1.72, "HSE06, relaxed": -1.16}, "formation_energy_eV": {"r²SCAN": 4.57, "HSE06": 4.2, "DD-PBE0": 3.81, "HISS": 4.12, "HSE06, relaxed": 4.18}, "of_which_the_images'_correction_in_r²SCAN_eV": 0.04, "to_add_for_a_free_energy_eV": {"for its O, against 0.2 bar of O₂": {"100 °C": -0.39}, "for its H, against 0.05 bar of H₂": {"100 °C": 0.29}, "note": "Those two gases can't be in equilibrium together. In H₂, water sets a far lower potential for O, which wasn't calculated."}}], "level_(+1/−1)_from_the_conduction_edge_eV": {"r²SCAN": 1.09, "HSE06": 0.86, "DD-PBE0": 0.44, "HISS": 0.49, "HSE06, relaxed": 0.84}, "stable_charge_at_the_conduction_edge,_before_any_hop": {"r²SCAN": "+1", "HSE06": "+1", "DD-PBE0": "+1", "HISS": "+1", "HSE06, relaxed": "+1"}, "those_methods_agree_on_it": true, "formation_energy_of_this_site's_vacancy_with_no_H,_before_any_settling_elsewhere,_by_charge_eV": {"+2": {"r²SCAN": 2.06, "HSE06": 2.27, "DD-PBE0": 3.16, "HISS": 3.3, "HSE06, relaxed": 2.31}, "0": {"r²SCAN": 3.4, "HSE06": 3.21, "DD-PBE0": 3.28, "HISS": 3.63, "HSE06, relaxed": 3.21}}, "energy_of_filling_it_from_H₂,_for_each_H,_with_electrons_at_the_conduction_edge_eV": {"from charge 0 to +1": {"r²SCAN": -1.01, "HSE06": -0.74, "DD-PBE0": -0.34, "HISS": -0.49, "HSE06, relaxed": -0.7}, "from charge +2 to +1": {"r²SCAN": 0.33, "HSE06": 0.2, "DD-PBE0": -0.22, "HISS": -0.16, "HSE06, relaxed": 0.2}}, "notes": ["At charge 0, in r²SCAN, the highest filled level lies over the conduction edge or within 0.6 eV of it, so in a larger cell the band may take its electrons."], "note_on_the_runs": "A run of rough relaxations has up to four, with the time of all and the steps of the longest.", "run_times": ["rough r²SCAN relaxations of a search, in our DFT code, 98 runs (174 atoms): 76 to 1,999 s each on 4 vCPUs (AMD EPYC, AMD EPYC 9755, Intel Xeon).", "relaxations with a learned potential, and not DFT, 2 runs (174 atoms): 5 to 9 s each on one shared H100.", "r²SCAN relaxation and single point, in our DFT code, 5 runs (174 atoms): 231 to 700 s each on 8 vCPUs (AMD EPYC, AMD EPYC 9755, Intel Xeon).", "single points in HSE06, DD-PBE0, HISS, with the search for lower states, in our DFT code, 4 runs (174 atoms): 48 to 141 s each on one H100.", "HSE06 relaxation and single point, in our DFT code, 4 runs (174 atoms): 25 to 61 s each on one H100.", "r²SCAN force constants by finite differences, in our DFT code, 3 runs (174 atoms): 230 to 426 s each on 8 vCPUs (AMD EPYC, AMD EPYC 9755, Intel Xeon).", "the molecule O₂ in each method, in our DFT code (2 atoms): 42 s on one H200.", "the molecule H₂ in each method, in our DFT code (2 atoms): 59 s on one H200.", "single points in HSE06, DD-PBE0, HISS, with the search for lower states, in our DFT code (174 atoms): 2,368 s on 16 vCPUs (Intel Xeon).", "HSE06 relaxation and single point, in our DFT code (174 atoms): 868 s on 16 vCPUs (Intel Xeon).", "single points in r²SCAN, HSE06, DD-PBE0, HISS, with the search for lower states, in our DFT code (174 atoms): 2,927 s on 32 vCPUs (AMD EPYC).", "single points in HSE06, with the search for lower states, in our DFT code (174 atoms): 46 s on one H100."]}